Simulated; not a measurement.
{"formula": "HgZn2TeO6", "space_group": "C2/c", "property": "orbital make-up of the electronic states", "method": {"name": "r²SCAN, with Löwdin's projections of the states", "program": "our DFT code", "known_error": "In our tests on 61 crystals, our DFT code and VASP agreed within 0.05 eV on a centre and 1 point on a share nine times in ten, but another choice of orbitals often changes a share by 10 to 60% of itself, and typically moves a centre by 0.1 eV, or by 0.3 for an early metal's d and 0.7 for a metal's p."}, "notes": ["Our DFT code projects the states on free atoms' orbitals, made orthogonal by Löwdin's method, and our own script averages over energy, so counts and shares are approximate.", "A shell's centre is the mean energy of the middle 80% of its filled states, over all its element's atoms, and its marks are the means around their 10% and 90% points. Its count includes its share of the bonds, so a formally empty shell has one too.", "What a shell has below the lowest energy that is counted, as in the 2s bands of N, O and F, is left out, so its count can be short.", "In our tests against measurement (in arXiv:1505.05245 and arXiv:2007.11150), r²SCAN put the d states of Zn and Cd 1.6 to 3.2 eV too high.", "The shares of the highest filled and the lowest empty state are means over any states that are degenerate with them. Those within 0.3 eV can differ, since a flatter band nearby can outweigh that state.", "These states are calculated without spin–orbit coupling, which would split Hg 5d and Te 5p.", "The remaining notes are on the crystal's structure and ground state.", "The gap of an oxide of Zn, Cd, In or tetravalent Sn in r²SCAN is often half the real one."], "caution": "Some of these results are doubtful; see the notes after them.", "values": {"filled_shells": {"Hg 5d": {"electrons_per_atom": 9.9, "centre_eV": -5.23, "lower_mark_eV": -6.4, "upper_mark_eV": -2.8}, "Zn 3d": {"electrons_per_atom": 9.9, "centre_eV": -4.6, "lower_mark_eV": -5.8, "upper_mark_eV": -2.5}, "Te 5s": {"electrons_per_atom": 0.7, "centre_eV": -9.95, "lower_mark_eV": -10.2, "upper_mark_eV": -7.3}, "Te 5p": {"electrons_per_atom": 1.2, "centre_eV": -5.67, "lower_mark_eV": -7.0, "upper_mark_eV": -2.9}, "O 2p": {"electrons_per_atom": 5.2, "centre_eV": -2.94, "lower_mark_eV": -6.4, "upper_mark_eV": -0.7}}, "shares_within_0.3_eV_of_the_valence_band_top_percent": {"O 2p": 80, "Zn 3d": 10, "Hg 5d": 8, "the rest": 2}, "shares_within_0.3_eV_of_the_conduction_band_bottom_percent": {"O 2p": 19, "Te 5s": 9, "Hg 5d": 2, "Zn 3d": 1, "the rest": 70}, "shares_of_the_highest_filled_state_percent": {"O 2p": 80, "Zn 3d": 11, "Hg 5d": 8, "the rest": 2}, "shares_of_the_lowest_empty_state_percent": {"O 2p": 14, "Te 5s": 10, "Hg 5d": 2, "the rest": 74}}, "structure": {"cell": {"a": 9.699, "b": 9.116, "c": 6.519, "beta": 100.68}, "sites": [["Hg", "4e", 0, 0.0939, 0.25], ["Zn", "8f", 0.1754, 0.428, 0.1083], ["Te", "4e", 0, 0.7317, 0.25], ["O", "8f", 0.0207, 0.2843, 0.0483], ["O", "8f", 0.1344, 0.1112, 0.7539], ["O", "8f", 0.1489, 0.4145, 0.7941]], "relaxed_in": "r²SCAN", "starting_structure": "a calculated one from the Alexandria database"}, "ground_state": {"method": "r²SCAN", "program": "our DFT code", "energy_above_hull_meV_per_atom": 76, "magnetic_order": "none"}, "notes_on_the_results": {"notes": ["Energies are from the valence-band top, and states are counted down to −12 eV, or −17 for Hg 5d, Zn 3d and Te 5s. A shell may have gaps between its marks, so its centre is a mean and needn't be a level. Weight in a distant band can pull a mark far out, and the centre too.", "The rest of the states lies in shells that aren't named, such as most elements' outer s, or in no orbital, as between the atoms. At the conduction-band bottom it is so large that the named shells are a poor description. Most metals' empty p shells aren't projected on, so their neighbours' counts and shares take in part of that weight."]}, "run_times": {"this_property": ["Our DFT code, r²SCAN single point with density of states (20 atoms, 4×4×4 k-mesh, 9×9×9 k-mesh for the density of states): 75 s on 16 vCPUs (Intel Xeon)."]}}